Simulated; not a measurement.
{"formula": "Ba2GeTe2F2", "space_group": "P-4m2", "property": "effective masses", "method": {"name": "r²SCAN+rVV10 without spin–orbit coupling or phonons, as the bare bands' conductivity masses, averaged over each edge's carriers at 300 K", "program": "The DFT code and BoltzTraP2 26.3.1", "known_error": "In our tests against HSE06 with spin–orbit coupling, r²SCAN's mean masses were 8% off for the electrons of 12 semiconductors and 13% off for the holes of nine, which were mostly too light."}, "notes": ["A carrier's mass is the harmonic mean over directions.", "The distance to the next band is the least at one k-point, among the states within 0.1 eV of the edge.", "Spin–orbit coupling on its heavy atoms can change the masses markedly.", "Coordinates of k are in the reciprocal axes of the conventional cell.", "The remaining notes are on the crystal's structure and ground state.", "Without spin–orbit coupling, a narrow gap in r²SCAN+rVV10 of a compound of Sb, Te, Hg or Tl can be too wide as well as too narrow.", "With spin–orbit coupling a gap in r²SCAN+rVV10 is usually too narrow, so it needn't be nearer the real one than the gap without."], "structure": {"cell": {"a": 4.481, "c": 10.038}, "sites": [["Ba", "2g", 0, 0.5, 0.3584], ["Ge", "1a", 0, 0, 0], ["Te", "2g", 0, 0.5, 0.8158], ["F", "1c", 0.5, 0.5, 0.5], ["F", "1d", 0, 0, 0.5]], "relaxed_in": "r²SCAN+rVV10", "starting_structure": "a calculated one from the Open Quantum Materials Database"}, "values": {"electron_mass_mₑ": 0.33, "electron_masses_by_direction_mₑ": {"in the ab plane": 0.24, "along c": 1.4}, "electron_density_of_states_mass_mₑ": 0.4, "effective_density_of_conduction_states_at_300_K_per_cm3": 6.4e+18, "conduction_bottom_at": "Z", "distance_to_the_next_conduction_band_eV": 1.73, "hole_mass_mₑ": 0.78, "hole_masses_by_direction_mₑ": {"in the ab plane": 0.54, "along c": 6.2}, "hole_density_of_states_mass_mₑ": 2.6, "effective_density_of_valence_states_at_300_K_per_cm3": 1.1e+20, "valence_top_at": "near k = (0.19, 0.19, 0)", "distance_to_the_next_valence_band_eV": 1.04}, "ground_state": {"method": "r²SCAN+rVV10", "program": "dft", "energy_above_hull_meV_per_atom": 97, "magnetic_order": "none"}, "run_times": {"this_property": ["r²SCAN+rVV10 single point with band energies, 2 runs (7 atoms, 100 k-points): 6 s (bands at 1 k-point) and 13 s (bands at 40 k-points) on 4 vCPUs (AMD EPYC).", "r²SCAN+rVV10 single point with band energies, 5 runs (7 atoms, 100 k-points): from 8 s (bands at 169 k-points) to 14 s (bands at 320 k-points) on 16 vCPUs (AMD EPYC), summing to 54 s.", "BoltzTraP2, band interpolation and Boltzmann transport (7 atoms, 2 bands, 582 irreducible k-points): 18 s on 4 vCPUs (AMD EPYC).", "Together these used 17 vCPU-minutes."]}}